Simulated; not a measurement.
{"formula": "Y2AgGa", "space_group": "Amm2", "property": "orbital make-up of the electronic states", "method": {"name": "r²SCAN, with Löwdin's projections of the states", "program": "our DFT code", "known_error": "In our tests on 61 crystals, our DFT code and VASP agreed within 0.05 eV on a centre and 1 point on a share nine times in ten, but another choice of orbitals often changes a share by 10 to 60% of itself, and typically moves a centre by 0.1 eV, or by 0.3 for an early metal's d and 0.7 for a metal's p."}, "notes": ["Our DFT code projects the states on free atoms' orbitals, made orthogonal by Löwdin's method, and our own script averages over energy, so counts and shares are approximate.", "A shell's centre is the mean energy of the middle 80% of its filled states, over all its element's atoms, and its marks are the means around their 10% and 90% points. Its count includes its share of the bonds, so a formally empty shell has one too.", "Energies are from the Fermi level, and states are counted down to −12 eV, or −17 for Y 4d, Ga 4s and Ga 4p. A shell may have gaps between its marks, so its centre is a mean and needn't be a level. Weight in a distant band can pull a mark far out, and the centre too.", "Densities of states are of both spins, and are converged to about 5%, except beside narrow peaks and in dips. Those at the Fermi level are averaged over about 0.1 eV, so beside a steep edge they take in its tail.", "The rest of the states lies in shells that aren't named, such as most elements' outer s, or in no orbital, as between the atoms. Most metals' empty p shells aren't projected on, so their neighbours' counts and shares take in part of that weight.", "The d shell of Y is wide enough to take in part of the neighbours' states, so its weight in the filled states and at the Fermi level can be too high."], "caution": "The crystal's structure or ground state is in some doubt; see the notes after the results.", "values": {"filled_shells": {"Y 4d": {"electrons_per_atom": 2.0, "centre_eV": -1.74, "lower_mark_eV": -5.5, "upper_mark_eV": -0.2}, "Ag 4d": {"electrons_per_atom": 9.7, "centre_eV": -5.34, "lower_mark_eV": -5.6, "upper_mark_eV": -4.9}, "Ga 4s": {"electrons_per_atom": 1.2, "centre_eV": -6.25, "lower_mark_eV": -7.4, "upper_mark_eV": -3.1}, "Ga 4p": {"electrons_per_atom": 2.6, "centre_eV": -1.7, "lower_mark_eV": -4.4, "upper_mark_eV": -0.4}}, "states_at_the_fermi_level_per_eV_per_atom": 0.67, "mean_states_per_eV_per_atom_in_ranges_from_the_fermi_level": {"−1.5 to 0 eV": 0.72, "−0.3 to 0 eV": 0.7, "0 to 0.3 eV": 0.74, "0 to 1.5 eV": 0.79}, "shares_at_the_fermi_level_percent": {"Y 4d": 65, "Ga 4p": 17, "Ag 4d": 2, "the rest": 15}, "states_at_the_fermi_level_per_eV_per_atom_of_its_element": {"Y 4d": 0.87, "Ag 4d": 0.058, "Ga 4s": 0.011, "Ga 4p": 0.46}}, "structure": {"cell": {"a": 4.54, "b": 3.794, "c": 11.24}, "sites": [["Y", "2a", 0, 0, 0], ["Y", "2b", 0.5, 0, 0.291], ["Ag", "2a", 0, 0, 0.718], ["Ga", "2b", 0.5, 0, 0.5649]], "relaxed_in": "r²SCAN", "starting_structure": "a guess, made by putting other elements into a known structure and scaling its cell"}, "ground_state": {"method": "r²SCAN", "program": "our DFT code", "energy_above_hull_meV_per_atom": 48, "magnetic_order": "ferromagnetic", "kind_of_order_is_decided_in_this_method": false}, "notes_on_the_results": {"notes": ["Within 1.5 eV of the Fermi level the density of states, per eV and atom and averaged over about 0.1 eV, is highest (1.01) at −0.55 eV. Within 1.5 eV of the Fermi level it is lowest (0.45) at the lower end of that range.", "The remaining notes are on the crystal's structure and ground state.", "Another structure of this formula, one from the Materials Project in space group Fm-3m, lies 26 meV per atom below the crystal.", "The magnetic order is undecided, since the lowest states are too close to rank with confidence. DFT often gives a metal weak moments that the real one lacks, so this one's may not be real."]}, "run_times": {"this_property": ["Our DFT code, r²SCAN single point with density of states, 2 runs (4 atoms, 4,860-point k-mesh for the density of states, spin-polarised): 2.1 min (800 k-points) and 3.2 min (2,700 k-points) on 16 vCPUs (Intel Xeon)."]}}